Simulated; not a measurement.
{"formula": "Mg3VO4", "space_group": "Cmmm", "property": "shifts of the vibrations at Γ with pressure", "method": {"name": "harmonic modes at Γ, from force constants by displacements in r²SCAN+U, in cells with 2% less and more volume, with the shape and atoms relaxed, in the same magnetic order", "program": "The DFT code, with our own scripts for the modes and their slopes", "known_error": "We haven't tested a magnet's slopes against measurement, but in 14 insulators without moments, half of 62 measured slopes, all under 10 cm⁻¹ per GPa, were met within 0.4."}, "notes": ["A Grüneisen parameter is −d ln ν/d ln V, and a slope is that times the frequency over the bulk modulus, both at zero pressure and 0 K.", "Polar modes are taken at their transverse frequencies.", "The magnetic order lowers the symmetry, and so splits some lines. Their means are given.", "In our tests, two codes' Grüneisen parameters differed by up to 0.15 for lines above 170 cm⁻¹, and mostly by up to 0.4 for those from 90 to 150, and none under 90 was compared.", "The remaining notes are on the crystal's structure and ground state.", "In our tests on oxides, the gap in r²SCAN with a U missed measured ones by 0.5 eV on average, and was about as often too wide as too narrow.", "r²SCAN+U can choose the wrong magnetic order, or give one to a crystal that really has none."], "caution": "The crystal's structure or ground state is in some doubt; see the notes after the results.", "values": {"highest_mode_slope_cm-1_per_GPa": 4.2, "highest_mode_gruneisen_parameter": 1.2, "least_gruneisen_parameter_of_modes_from_50_cm-1": 0.96, "modes": [{"frequency_cm-1": 255, "symmetry": "B1u", "allowed_in": "infrared", "gruneisen_parameter": 0.96, "slope_cm-1_per_GPa": 1.4, "kinetic_energy_and_motion": "V 51%, Mg 37%"}, {"frequency_cm-1": 259, "symmetry": "B3u", "allowed_in": "infrared", "gruneisen_parameter": 1.24, "slope_cm-1_per_GPa": 1.9, "kinetic_energy_and_motion": "Mg 50%, V 40%"}, {"frequency_cm-1": 266, "symmetry": "Au", "allowed_in": "neither Raman nor infrared", "gruneisen_parameter": 2.12, "slope_cm-1_per_GPa": 3.3, "kinetic_energy_and_motion": "Mg 100%"}, {"frequency_cm-1": 269, "symmetry": "B2u", "allowed_in": "infrared", "gruneisen_parameter": 2.03, "slope_cm-1_per_GPa": 3.2, "kinetic_energy_and_motion": "Mg 65%, V 35%"}, {"frequency_cm-1": 272, "symmetry": "B3u", "allowed_in": "infrared", "gruneisen_parameter": 1.48, "slope_cm-1_per_GPa": 2.4, "kinetic_energy_and_motion": "Mg 92%"}, {"frequency_cm-1": 293, "symmetry": "B1u", "allowed_in": "infrared", "gruneisen_parameter": 1.54, "slope_cm-1_per_GPa": 2.6, "kinetic_energy_and_motion": "Mg 86%"}, {"frequency_cm-1": 330, "symmetry": "B1g", "allowed_in": "Raman", "gruneisen_parameter": 2.07, "slope_cm-1_per_GPa": 4.0, "kinetic_energy_and_motion": "O 100%; stretches Mg–O"}, {"frequency_cm-1": 339, "symmetry": "B3g", "allowed_in": "Raman", "gruneisen_parameter": 2.03, "slope_cm-1_per_GPa": 4.0, "kinetic_energy_and_motion": "O 100%; stretches Mg–O"}, {"frequency_cm-1": 383, "symmetry": "B2u", "allowed_in": "infrared", "gruneisen_parameter": 1.49, "slope_cm-1_per_GPa": 3.3, "kinetic_energy_and_motion": "Mg 86%"}, {"frequency_cm-1": 401, "symmetry": "B3u", "allowed_in": "infrared", "gruneisen_parameter": 2.3, "slope_cm-1_per_GPa": 5.4, "kinetic_energy_and_motion": "O 69%, Mg 28%; stretches Mg–O"}, {"frequency_cm-1": 402, "symmetry": "B1u", "allowed_in": "infrared", "gruneisen_parameter": 2.25, "slope_cm-1_per_GPa": 5.3, "kinetic_energy_and_motion": "O 69%, Mg 28%; stretches Mg–O"}, {"frequency_cm-1": 411, "symmetry": "B2u", "allowed_in": "infrared", "gruneisen_parameter": 1.93, "slope_cm-1_per_GPa": 4.6, "kinetic_energy_and_motion": "O 66%, V 20%; stretches Mg–O"}, {"frequency_cm-1": 430, "symmetry": "B2g", "allowed_in": "Raman", "gruneisen_parameter": 1.78, "slope_cm-1_per_GPa": 4.5, "kinetic_energy_and_motion": "O 100%; stretches V–O and Mg–O"}, {"frequency_cm-1": 433, "symmetry": "Ag", "allowed_in": "Raman", "gruneisen_parameter": 1.84, "slope_cm-1_per_GPa": 4.7, "kinetic_energy_and_motion": "O 100%; stretches V–O and Mg–O"}, {"frequency_cm-1": 469, "symmetry": "B3u", "allowed_in": "infrared", "gruneisen_parameter": 1.62, "slope_cm-1_per_GPa": 4.4, "kinetic_energy_and_motion": "Mg 71%, O 29%; stretches Mg–O"}, {"frequency_cm-1": 479, "symmetry": "B1u", "allowed_in": "infrared", "gruneisen_parameter": 1.96, "slope_cm-1_per_GPa": 5.5, "kinetic_energy_and_motion": "O 79%"}, {"frequency_cm-1": 482, "symmetry": "B2u", "allowed_in": "infrared", "gruneisen_parameter": 1.51, "slope_cm-1_per_GPa": 4.3, "kinetic_energy_and_motion": "Mg 65%, O 35%; stretches Mg–O"}, {"frequency_cm-1": 494, "symmetry": "B3u", "allowed_in": "infrared", "gruneisen_parameter": 1.39, "slope_cm-1_per_GPa": 4.0, "kinetic_energy_and_motion": "O 51%, V 28%, Mg 21%; stretches V–O"}, {"frequency_cm-1": 536, "symmetry": "B1g", "allowed_in": "Raman", "gruneisen_parameter": 1.11, "slope_cm-1_per_GPa": 3.5, "kinetic_energy_and_motion": "O 100%; stretches Mg–O"}, {"frequency_cm-1": 545, "symmetry": "B2u", "allowed_in": "infrared", "gruneisen_parameter": 1.03, "slope_cm-1_per_GPa": 3.3, "kinetic_energy_and_motion": "O 62%, Mg 32%; stretches V–O and Mg–O"}, {"frequency_cm-1": 601, "symmetry": "Ag", "allowed_in": "Raman", "gruneisen_parameter": 1.2, "slope_cm-1_per_GPa": 4.2, "kinetic_energy_and_motion": "O 100%; stretches V–O and Mg–O"}], "bulk_modulus_GPa": 171, "percent_change_of_axes_for_1_percent_of_volume": {"a": 0.31, "b": 0.34, "c": 0.35}}, "structure": {"cell": {"a": 6.017, "b": 8.494, "c": 2.976}, "sites": [["Mg", "2a", 0, 0, 0], ["Mg", "4f", 0.25, 0.25, 0.5], ["V", "2b", 0.5, 0, 0], ["O", "4h", 0.2414, 0, 0.5], ["O", "4i", 0, 0.2467, 0]], "relaxed_in": "r²SCAN+U (U = 1 eV on V)", "starting_structure": "a calculated one from the Open Quantum Materials Database"}, "ground_state": {"method": "r²SCAN+U", "program": "dft", "energy_above_hull_meV_per_atom": 6, "magnetic_order": "antiferromagnetic"}, "notes_on_the_results": {"notes": ["A separate calculation of its harmonic spectrum, by frozen waves, found no imaginary mode at its own wavevectors.", "The remaining notes are on the crystal's structure and ground state.", "The lowest calculated mixture of competing phases rests on the fitted energy of V, with which that metal's compounds are usually off by 0.1 eV for each of its atoms, and seldom by over 0.3. Alloys and other metal-rich compounds of V are left out in r²SCAN+U, and one of them might lower the mixture."]}, "run_times": {"this_property": ["r²SCAN+U relaxation in a fixed cell, 7 runs (16 atoms, 245 k-points, spin-polarised): from 12 s (1 step) to 66 s (3 steps) on 16 vCPUs (AMD EPYC), summing to 2.7 min.", "r²SCAN+U finite-difference Γ-point phonons with their ground state, 3 runs (16 atoms, 100 k-points, spin-polarised): 2.0 min each on 16 vCPUs (AMD EPYC), summing to 6.1 min.", "Together these used 2.3 vCPU-hours."]}}